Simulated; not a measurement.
{"property": "charge levels of a point defect", "host": "zircon, ZrSiO₄", "formula": "ZrSiO4", "space_group": "I4_1/amd", "defect": "Al on a site of Si", "symbol": "Al_Si", "method": "The defects' values and the gaps are calculated by DFT, and not measured. The main ones are the hybrid HSE06's, with PBE0's and r²SCAN's beside them where those were obtained. The program is the DFT code, a plane-wave PAW code, at 420 eV, with one mean-value k-point in each supercell. In every functional the cell is held at r²SCAN's lattice, and the host's sites and the distances between them are r²SCAN's. At each charge r²SCAN relaxed many starts in the small cell (sites, bonds made or broken, spins and random moves), and the best of those in the main cell. HSE06 then relaxed the best few at the charges that might be stable, with further starts where a carrier might settle on one atom. PBE0, whose gap is wider, relaxed HSE06's lowest states again. Charged cells have Kumagai and Oba's correction (Phys. Rev. B 89, 195205), by our own code, with the static permittivity. Band edges are the perfect crystal's in the same functional, a hybrid's from a coarse mesh plus r²SCAN's change to a fine one, and they aren't shifted to the measured gap. As a check of the size, r²SCAN's lowest structures were relaxed again in the large cell. There is no spin–orbit coupling, dispersion term or vibrational energy. Each run's spin is collinear and fixed. Open shells with no net spin were tried only on dangling bonds in a covalent crystal, or where some moments had turned over by themselves. Holes on separate anions were mostly tried only with parallel spins, so their net spin is undecided.", "known_error": "Against 60 measured levels of pairs, most of them in Si and none a deep one in an oxide, this method's HSE06 missed by 0.09 eV on average and by at most 0.42, so close levels or spins may be in the wrong order, and 14 of the 60 came out metastable or at or beyond a band's edge. Against 18 measured binding energies HSE06 missed by 0.21 eV on average and by at most 0.74, nearly always binding too strongly. Other functionals' values weren't checked against measurements. Levels in wide-gap oxides and nitrides are probably less sure, since they move with the share of exact exchange. The large cell moved about 95% of r²SCAN's levels and bindings by 0.09 eV or less, though it tends to move a layered host's further. Searching 61 defects again, with three times the random moves, found a lower state in HSE06 for 5 of them, by 0.2 to 0.5 eV, and at 7 of 183 stable charges.", "definitions": "Each charge has the lowest sites, shape and spin that were found for it, so a level may join states on unlike sites. Levels are thermodynamic. Stable charges, structures and unlabelled values are HSE06's. A level at or just beyond an edge is of a localised state, and may lie inside the real gap, above all where HSE06's is too narrow. Another functional's values are for the same charges, from its own valence band, and may lie outside its own gap. They're left out where no such state was obtained in it, or its lowest isn't counted. A state isn't counted if a carrier has over 30% of its weight spread on the far half of the atoms, so shallow, hydrogen-like levels are missing, and such a donor or acceptor shows as charged across the gap. Nor is one in which the host breaks down at an extreme charge, by joining its anions with more holes than the parts bring or by further atoms leaving their sites, though most that have a milder charge's shape do count, as do most pairs with v_O at +2. Such states weren't searched in full. A state's energy is its cell's less the perfect cell's, with its electrons exchanged at the valence band's top and no reservoir for its atoms. Its nearest atoms are in Å from its middle. An atom's moment is the spin in its share of the cell, which can be a neighbour's dangling bond's. A small v is a vacancy.", "notes_with_values_in_HSE06_unless_they_name_another_method": ["Some of these results are doubtful; see the notes after them."], "band_gap_eV": {"HSE06": 6.45, "PBE0": 7.23, "r2SCAN": 5.24}, "stable_charges_in_HSE06": [1, 0, -1], "charge_transition_levels": [{"transition": "(+1/0)", "above_valence_band_eV": {"HSE06": 0.19, "PBE0": 0.58}, "below_conduction_band_in_HSE06_eV": 6.26}, {"transition": "(0/-1)", "above_valence_band_eV": {"HSE06": 0.6, "PBE0": 0.99, "r2SCAN": 0.11, "r2SCAN_in_the_large_cell": 0.13}, "below_conduction_band_in_HSE06_eV": 5.85}], "states": [{"method": "HSE06", "charge": 2, "stable_for_fermi_levels_eV": null, "net_spin_μB": 3, "structure": "One Al lies on a 4-fold site of Si, with 4 O at 1.68 to 1.79 Å. Its largest moments, in μB, are 0.85 on O, 0.84 on O and 0.69 on O.", "energy_eV": {"HSE06": 101.887}, "of_which_Kumagai_Oba_correction_eV": 0.446}, {"method": "HSE06", "charge": 1, "stable_for_fermi_levels_eV": [0.0, 0.19], "net_spin_μB": 2, "structure": "One Al lies on a 4-fold site of Si, with 4 O at 1.68 to 1.80 Å. Its largest moments, in μB, are 0.85 on O and 0.84 on O.", "energy_eV": {"HSE06": 101.569}, "of_which_Kumagai_Oba_correction_eV": 0.114, "nearest_atoms": ["Al 0.00 0.00 0.00", "O -1.13 0.14 1.24", "O 0.16 -1.13 -1.23", "O 0.13 1.41 -1.10", "O 1.42 0.14 1.09"], "next_state_found": {"method": "HSE06", "higher_by_eV": {"HSE06": 0.06}, "net_spin_μB": 2, "structure": "One Al lies on a 4-fold site of Si, with 4 O at 1.68 to 1.78 Å. Its largest moments, in μB, are 0.80 on O and 0.80 on O."}}, {"method": "HSE06", "charge": 0, "stable_for_fermi_levels_eV": [0.19, 0.6], "net_spin_μB": 1, "structure": "One Al lies on a 4-fold site of Si, with 4 O at 1.70 to 1.82 Å. Its largest moments, in μB, are 0.85 on O.", "energy_eV": {"HSE06": 101.764}, "of_which_Kumagai_Oba_correction_eV": 0, "nearest_atoms": ["Al 0.00 0.00 0.00", "O -1.11 0.00 1.29", "O 0.14 1.27 -1.13", "O 0.14 -1.27 -1.13", "O 1.41 0.00 1.15", "Zr 0.17 0.00 -2.94"], "next_state_found": {"method": "HSE06", "higher_by_eV": {"HSE06": 0.42}, "net_spin_μB": 1, "structure": "One Al lies on a 4-fold site of Si, with 4 O at 1.73 to 1.75 Å. Its largest moments, in μB, are 0.74 on O."}}, {"method": "HSE06", "charge": -1, "stable_for_fermi_levels_eV": [0.6, 6.45], "net_spin_μB": 0, "structure": "One Al lies on a 4-fold site of Si, with 4 O at 1.73 Å.", "energy_eV": {"HSE06": 102.365}, "of_which_Kumagai_Oba_correction_eV": 0.133, "nearest_atoms": ["Al 0.00 0.00 0.00", "O 0.00 -1.26 -1.19", "O 0.00 1.26 -1.19", "O 1.26 0.00 1.19", "O -1.26 0.00 1.19", "Zr 0.00 0.00 2.98", "Zr 0.00 0.00 -2.98"]}], "search": {"charges_tried": [-3, -2, -1, 0, 1, 2], "r2SCAN_relaxations_in_the_small_cell": 314, "r2SCAN_relaxations_in_the_main_cell": 20, "HSE06_relaxations": 17}, "host_crystal": {"lattice": "relaxed in r²SCAN", "primitive_cell_Å": ["3.3118 3.3118 2.9941", "-3.3118 -3.3118 2.9941", "3.3118 -3.3118 -2.9941"], "atoms_Å": ["Zr 0.0000 -1.6559 0.7485", "Zr 3.3118 -1.6559 2.2456", "Si 3.3118 -1.6559 -0.7485", "Si 0.0000 -1.6559 3.7426", "O 3.3118 -2.8747 -1.8211", "O 0.0000 -0.4371 4.8152", "O 1.2188 -1.6559 2.6700", "O 2.0930 -1.6559 0.3241", "O 0.0000 -3.7489 1.1729", "O 3.3118 0.4371 1.8211", "O -1.2188 -1.6559 2.6700", "O 4.5306 -1.6559 0.3241"], "static_permittivity_in_r2SCAN_xx_yy_zz": [12.6, 12.6, 11.9], "supercells": {"small": {"atoms": 96, "nearest_image_Å": 11.1}, "main": {"atoms": 180, "nearest_image_Å": 13.8, "matrix": [[-3, -2, -2], [2, 0, -1], [0, -1, 2]], "k_point": [0.23, -0.23, -0.25]}, "large": {"atoms": 360, "nearest_image_Å": 16}}}, "notes_on_the_results": {"notes_with_values_in_HSE06_unless_they_name_another_method": ["Al_Si(+2) has a state in which atoms of the host have joined or left their sites to take the further holes, which isn't counted. It would lie under the less positive charges for a Fermi level below 0.87 eV.", "In HSE06 the host traps an electron by itself, 0.09 eV from the band's edge, so a further one that a defect holds no more than 0.05 eV deeper isn't counted."]}, "run_times": ["search of many r²SCAN relaxations, four at a time, in the small cell, 6 runs (96 atoms): 782 to 2,382 s each on 16 vCPUs (AMD EPYC).", "r²SCAN relaxation, in the main cell, 21 runs: 53 to 276 s each on 8 vCPUs (AMD EPYC).", "HSE06 band edges, in the primitive cell (12 atoms): 13 s on 32 vCPUs (AMD EPYC).", "r²SCAN band edges, in the primitive cell, 2 runs (12 atoms): 6 to 14 s each on 32 vCPUs (AMD EPYC).", "HSE06 relaxation, in the main cell, 18 runs: 6 to 26 s each on one H100.", "r²SCAN relaxation, in the large cell, 3 runs: 5 to 10 s each on one H100.", "PBE0 relaxation, in the main cell, 5 runs: 6 to 17 s each on one H100.", "PBE0 band edges, in the primitive cell (12 atoms): 22 s on 32 vCPUs (AMD EPYC)."]}